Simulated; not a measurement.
{"formula": "CaTeO4", "space_group": "I4_1/a", "property": "band gap", "method": {"name": "HSE06, without phonons or spin–orbit coupling, but for the values that name the coupling", "program": "dft", "known_error": "In our tests on crystals other than halides to which it gave 4 to 6 eV, HSE06 missed 14 measured band gaps by 0.4 eV on average, nearly always too narrow, and 28 edges of absorption by as much, either way."}, "notes": ["The change that spin–orbit coupling makes to the gap is from HSE06 made self-consistent with it."], "values": {"band_gap_eV": 4.14, "gap_type": "direct", "valence_top_at": "Γ", "conduction_bottom_at": "Γ", "least_direct_gap_eV": 4.14, "band_gap_with_spin_orbit_eV": 4.14, "least_direct_gap_with_spin_orbit_eV": 4.14}, "structure": {"origin_choice": 2, "cell": {"a": 5.262, "c": 11.422}, "sites": [["Ca", "4a", 0, 0.25, 0.125], ["Te", "4b", 0, 0.25, 0.625], ["O", "16f", 0.165, 0.0056, 0.7098]], "relaxed_in": "r²SCAN", "starting_structure": "a calculated one from the Open Quantum Materials Database"}, "ground_state": {"method": "r²SCAN", "program": "dft", "energy_above_hull_meV_per_atom": 56, "band_gap_eV": 2.95, "band_gap_with_spin_orbit_eV": 2.96, "magnetic_order": "none"}, "notes_on_the_results": {"notes": ["The remaining notes are on the crystal's structure and ground state.", "The crystal lies 56 meV per atom above another structure of this formula, one from the Materials Project in space group Pbcn."]}, "run_times": {"this_property": ["HSE06 single point with band energies (12 atoms, 75 k-points, bands at 4 k-points): 15 s on 16 vCPUs (Intel Xeon).", "HSE06 single point (12 atoms, 32 k-points): 7 s on 16 vCPUs (Intel Xeon).", "HSE06+SOC single point (12 atoms, 32 k-points): 42 s on 16 vCPUs (Intel Xeon).", "Together these used 17 vCPU-minutes."]}}